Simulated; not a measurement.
{"formula": "La3Pd4Sb4", "space_group": "Immm", "property": "relaxed structure and formation energy", "method": {"name": "r²SCAN", "program": "dft", "known_error": "On compounds other than oxides and halides in our tests, it missed measured formation enthalpies by 0.06 eV per atom and volumes by 1.6% on average. Its competing phases and elements may have used any of our builds. Put on one zero, their energies agreed within 0.13 meV per atom in nine of ten, but about one magnetic run in fifty ended in another state."}, "notes": ["A learned potential took the relaxation's first steps, and DFT finished it. No distortion of lower symmetry was looked for, except any that an order of spins or orbitals brings, so the crystal may be unstable against one.", "The values with spin–orbit coupling rest on a further run, with no atom moved. All the others leave it out.", "The hull is built from a list of measured and predicted phases of these elements, in the same method. Most of those were relaxed by a learned potential and then loosely by DFT, which in a few left the potential's cell as it was.", "In our tests the cohesive energies of 22 transition metals missed by 0.4 eV per atom on average, and a compound carries its elements' errors in proportion.", "The states at the Fermi level are averaged over about 0.1 eV.", "A label such as La1 counts that element's sites, in the structure's order.", "The formation energy is relative to double hcp La, fcc Pd (ferromagnetic in r²SCAN, unlike the real metal; the moments lower that metal by about 10 meV per Pd atom) and rhombohedral Sb.", "Our list of phases has no other structure of this formula, so none was compared."], "structure": {"cell": {"a": 4.412, "b": 4.628, "c": 26.568}, "sites": [["La", "2a", 0, 0, 0], ["La", "4j", 0.5, 0, 0.3454], ["Pd", "4i", 0, 0, 0.2529], ["Pd", "4j", 0.5, 0, 0.0957], ["Sb", "4i", 0, 0, 0.4458], ["Sb", "4j", 0.5, 0, 0.1942]], "relaxed_in": "r²SCAN", "before_relaxation": {"source": "a calculated one from the Alexandria database", "space_group": "Immm", "cell": {"a": 4.406, "b": 4.65, "c": 26.695}, "sites": [["La", "2a", 0, 0, 0], ["La", "4j", 0.5, 0, 0.3455], ["Pd", "4i", 0, 0, 0.2529], ["Pd", "4j", 0.5, 0, 0.0956], ["Sb", "4i", 0, 0, 0.4459], ["Sb", "4j", 0.5, 0, 0.194]]}}, "values": {"formation_energy_eV_per_atom": -1.086, "energy_above_hull_meV_per_atom": 39, "cohesive_energy_eV_per_atom": 4.58, "band_gap_eV": 0.0, "states_at_fermi_level_per_eV_per_atom": 0.37, "unenhanced_sommerfeld_coefficient_mJ_per_K2_per_mol_of_atoms": 0.87, "density_g_per_cm3": 8.14, "volume_Å3_per_atom": 24.66, "magnetic_order": "none", "formation_energy_with_spin_orbit_eV_per_atom": -1.083, "band_gap_with_spin_orbit_eV": 0.0, "states_at_fermi_level_with_spin_orbit_per_eV_per_atom": 0.37, "dimensions_of_bonding": 3, "is_polar": false, "nearest_neighbours_Å": {"Pd–Sb": 2.56, "La–Pd": 3.3}, "neighbours": {"La1": "4 Pd at 3.37 Å and 8 Sb at 3.51 Å", "La2": "8 Pd (2 at 3.30, 2 at 3.49 and 4 at 3.56 Å) and 6 Sb (4 at 3.37 and 2 at 3.46 Å) [1 more Sb at 4.01 Å]", "Pd1": "4 Sb (2 at 2.70 and 2 at 2.71 Å), 4 Pd at 3.20 Å and 4 La (2 at 3.30 and 2 at 3.49 Å)", "Pd2": "3 Sb (2 at 2.56 and 1 at 2.62 Å) and 6 La (2 at 3.37 and 4 at 3.56 Å)", "Sb1": "2 Pd at 2.56 Å (129° apart), 1 Sb at 2.88 Å and 6 La (2 at 3.46 and 4 at 3.51 Å)", "Sb2": "5 Pd (1 at 2.62, 2 at 2.70 and 2 at 2.71 Å) and 4 La at 3.37 Å [1 more La at 4.01 Å]"}, "lowest_mixture_of_other_formulas": [{"formula": "LaPdSb", "space_group": "P6_3/mmc", "share_of_atoms": 0.545, "formation_energy_eV_per_atom": -1.268, "structure_is_from": "the Materials Project"}, {"formula": "LaPd2Sb2", "space_group": "P4/nmm", "share_of_atoms": 0.455, "formation_energy_eV_per_atom": -0.955, "structure_is_from": "the Materials Project"}], "energy_above_that_mixture_meV_per_atom": 39}, "notes_on_the_results": {"notes": ["The relaxed crystal is itself among the listed phases, one from Alexandria.", "No lower state came from starting with parallel or opposed spins."]}, "run_times": {"relaxation_and_ground_state": ["The learned potential PET-MAD, first guess at the structure, which DFT may not use (11 atoms): 16 s on 4 vCPUs (Intel Xeon).", "r²SCAN single point, 8 runs (11 atoms): from 14 s (120 k-points, light settings) to 27 s (120 k-points, spin-polarised, light settings) on 4 vCPUs (AMD EPYC), summing to 2.8 min.", "r²SCAN single point, 5 runs: from 13 s (11 atoms, 432 k-points) to 35 s (22 atoms, 120 k-points, spin-polarised, light settings) on 16 vCPUs (AMD EPYC), summing to 2.2 min.", "r²SCAN relaxation (11 atoms, 144 k-points, 6 steps): 14 s on 16 vCPUs (AMD EPYC).", "r²SCAN single point with band energies (11 atoms, 200 k-points, bands at 142 k-points): 20 s on 16 vCPUs (AMD EPYC).", "r²SCAN single point with density of states (11 atoms, 147 k-points, 1,176-point k-mesh for the density of states): 22 s on 16 vCPUs (AMD EPYC).", "r²SCAN+SOC single point with density of states (11 atoms, 147 k-points, 1,176-point k-mesh for the density of states): 65 s on 16 vCPUs (AMD EPYC).", "Together these used 80 vCPU-minutes."]}}